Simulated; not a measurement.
{"material": "amorphous SiO₂/largely crystalline HfO₂ with an oxide layer of 75% Ba and 25% Lu", "family": "dipole layers between amorphous silica and largely crystalline hafnia", "design": {"dopant": "Ba", "codopant": "Lu", "share": 25}, "added_cations_1e14_per_cm2": {"Ba": 5.44, "Lu": 1.81}, "method": "Learned potentials made this structure. NEP89 quenched the two films, and PET-MAD relaxed them, and then, with every mass set to 25 u, melted the middle of the stack at 5000 K, held it at 3200 K for 4.5 ps, cooled it to 1400 K in 9 ps and then to 100 K, and relaxed it. r²SCAN at 500 eV (PAW, Γ point, dipole correction) then relaxed it for up to 12 steps, towards 0.12 eV/Å. Atoms tagged 0 stayed where the potentials put them, and those tagged 2 moved as one body. The undoped stacks' and crystalline oxides' values were calculated beforehand in the DFT code, with the same PAW files. A threshold shift is the vacuum step of a blank, which is the same stack with a layer of HfO₂, less this stack's.", "check_against_measurements": "This method missed its check: for six elements, differences between mean shifts were 0.32 V off, where 0.25 was allowed and predicting no change gives 0.44. That supports a large change's direction, and not its size. The other quantities are unchecked. No measured shift was compared for Ba. No measured shift was compared for Lu.", "limits": "There is no silicon channel, gate metal or fixed charge, and the layer was put at the interface by hand. The potentials have no explicit long-range electrostatics. PET-MAD's energies favour large dipoles more than r²SCAN's do, so it probably exaggerates differences between layers. The slab's free faces can set its gap. The melt's height is fixed by an assumed volume for each oxide, which the added thickness mostly repeats.", "note": "This is one small glass. Its step scatters from glass to glass by 0.6 to 1.2 V, depending on the layer, so only the mean of many is a prediction. A state's shares are as the DFT code divides it among the atoms, and another division would give other shares.", "zero_of_the_shifts": "The blank only adds HfO₂ to HfO₂, which should shift nothing, yet its vacuum step lies 0.26 ± 0.05 V from that of the stack with no layer, for an unknown cause. So the zero of these shifts is unsure by about that much, and those from the blank were mostly more negative than the measured ones.", "threshold_shift_of_all_cells_V": {"mean": -1.091, "standard_error": 0.083, "cells": 128, "mean_from_the_stack_with_no_layer": -0.827}, "r2SCAN": {"vacuum_step_hafnia_less_silica_eV": -0.435, "slab_gap_eV": 4.271, "highest_filled_state_shares": {"O": 0.91, "Si": 0.0, "Hf": 0.04, "Ba": 0.01, "Lu": 0.03}, "lowest_empty_state_shares": {"O": 0.39, "Si": 0.0, "Hf": 0.61, "Ba": 0.0, "Lu": 0.0}, "threshold_shift_V": -0.855, "largest_force_left_eV_per_angstrom": 0.117, "dopants": {"Ba": {"effective_coordination_number": 5.02, "oxygen_bond_angstrom": 2.713, "share_of_its_oxygens_on_Si": 0.58, "share_of_its_oxygens_on_Hf": 0.46}, "Lu": {"effective_coordination_number": 5.62, "oxygen_bond_angstrom": 2.214, "share_of_its_oxygens_on_Si": 0.08, "share_of_its_oxygens_on_Hf": 0.92}}, "Si_O_Si_bridges": 44, "oxygens_on_one_Si": 8, "O_O_bonds": 0}, "structure_from_the_learned_potentials": {"cell_angstrom": [10.5, 10.5, 30.0], "elements": "O O O Si O Si Si Si Si O O O Si O O Si O O Si O Si O O Si O Si O Si O Si O O O O O Si O O Si O Si O O O O O O Si O O O O O O O Si O Si Si Si Si O Si O O O O O Si O O O O Hf O Hf Hf O O O O O O O O O Hf Hf O O O Hf O Hf O O O O Hf O Hf O O O Hf O Hf Hf O O O O Hf Hf Hf O Hf Hf O Hf O O O Hf Hf Hf O O O Hf O Hf O O O O O O O O Hf O O O O O O O O O Ba Ba Ba Lu O Ba Ba O Ba O Lu", "tags": "10100111100101111100001100001000111111010101001000010001111010110101010022122122122221112121112222212211211121221221111211112212122111212111122211111111111111111", "positions_angstrom": [[3.168, 5.745, 9.946], [8.64, 5.703, 7.78], [2.008, 9.749, 9.42], [5.654, 4.928, 6.97], [6.681, 10.021, 9.079], [5.766, 0.807, 9.322], [8.168, 6.965, 13.483], [0.977, 3.972, 12.312], [1.833, 4.94, 9.456], [6.353, 4.644, 8.416], [8.553, 8.902, 7.661], [9.858, 3.836, 12.407], [1.719, 0.686, 8.761], [5.39, 1.825, 13.299], [8.476, 8.472, 12.72], [0.992, 9.849, 14.035], [4.37, 0.077, 9.651], [0.527, 0.157, 12.598], [2.967, 1.622, 6.192], [2.766, 3.223, 5.88], [8.082, 9.222, 9.159], [2.188, 3.916, 8.249], [7.705, 7.702, 9.753], [1.539, 1.082, 11.736], [8.873, 7.211, 5.632], [7.969, 4.474, 8.626], [9.904, 9.843, 5.62], [2.728, 4.519, 6.834], [8.196, 5.848, 12.256], [0.227, 0.651, 6.161], [0.451, 7.987, 7.002], [4.494, 1.259, 5.698], [7.366, 3.239, 12.301], [8.811, 9.852, 10.481], [8.438, 4.396, 10.152], [3.674, 7.205, 9.441], [1.312, 1.499, 10.147], [6.292, 8.993, 11.41], [8.563, 2.838, 6.239], [2.922, 0.184, 11.768], [8.208, 5.837, 6.209], [6.196, 1.683, 10.603], [2.876, 1.287, 7.786], [3.362, 8.201, 10.77], [8.455, 3.114, 7.852], [5.592, 3.574, 6.104], [1.692, 2.499, 12.522], [9.53, 8.482, 6.448], [0.432, 0.506, 7.777], [6.58, 5.996, 6.162], [1.726, 0.815, 5.499], [9.557, 6.712, 14.2], [4.114, 5.325, 7.096], [0.811, 6.047, 8.788], [7.326, 1.817, 5.823], [7.778, 9.604, 11.79], [3.478, 4.824, 16.538], [3.255, 9.8, 10.464], [6.236, 7.547, 10.488], [1.43, 6.865, 7.536], [6.533, 1.836, 12.223], [1.761, 5.754, 6.385], [8.429, 4.318, 11.785], [1.124, 4.335, 10.719], [8.563, 4.352, 5.553], [1.965, 8.469, 17.045], [5.712, 1.647, 7.937], [5.214, 7.531, 9.155], [5.797, 2.002, 6.366], [7.553, 0.516, 12.558], [2.737, 7.598, 8.166], [9.898, 2.016, 5.857], [8.262, 3.043, 22.687], [9.736, 10.042, 24.072], [6.735, 6.562, 18.816], [9.738, 3.042, 24.072], [1.898, 8.292, 22.969], [4.161, 6.661, 18.581], [0.532, 4.79, 24.439], [3.012, 6.542, 22.684], [1.778, 1.313, 20.864], [5.733, 6.544, 22.49], [8.591, 1.294, 24.5], [3.339, 4.792, 24.498], [8.26, 6.545, 22.688], [7.296, 3.035, 18.975], [5.631, 3.063, 20.288], [3.357, 9.796, 16.283], [0.531, 8.293, 24.442], [2.143, 0.184, 14.852], [5.732, 10.042, 22.491], [5.402, 9.986, 20.344], [1.595, 6.281, 18.728], [0.46, 6.312, 20.353], [0.485, 3.042, 22.484], [5.78, 1.292, 24.447], [3.014, 3.042, 22.684], [8.591, 8.294, 24.501], [4.486, 3.041, 24.074], [4.483, 1.272, 20.357], [7.149, 1.294, 22.976], [3.338, 1.293, 24.497], [4.553, 3.151, 18.56], [1.311, 0.011, 18.57], [7.15, 4.793, 22.974], [9.204, 6.867, 19.63], [5.394, 6.545, 20.385], [0.47, 10.303, 20.336], [0.482, 10.041, 22.485], [6.898, 4.85, 20.836], [0.483, 6.543, 22.485], [8.592, 4.795, 24.499], [7.928, 8.291, 18.956], [7.147, 8.294, 22.977], [1.901, 4.791, 22.969], [9.807, 1.594, 20.096], [3.246, 4.727, 18.463], [2.804, 8.104, 18.921], [1.706, 4.781, 20.932], [4.482, 10.042, 24.075], [4.223, 8.276, 20.579], [3.946, 9.73, 18.469], [1.374, 8.311, 20.56], [8.154, 4.965, 19.053], [1.9, 1.293, 22.968], [9.736, 6.543, 24.072], [9.894, 4.494, 19.918], [5.78, 4.792, 24.444], [1.649, 8.437, 13.602], [4.483, 6.541, 24.074], [5.735, 3.042, 22.49], [8.112, 1.145, 19.066], [8.447, 5.136, 17.176], [6.836, 8.316, 20.826], [3.338, 8.292, 24.496], [1.834, 3.187, 18.683], [0.531, 1.293, 24.44], [6.933, 1.207, 20.848], [10.185, 9.795, 14.981], [6.726, 10.042, 18.774], [0.729, 3.051, 20.343], [3.01, 10.043, 22.685], [8.26, 10.043, 22.688], [5.779, 8.292, 24.449], [6.81, 7.105, 14.288], [1.651, 5.054, 13.241], [3.809, 1.173, 16.66], [8.762, 0.845, 17.221], [4.809, 8.853, 15.449], [8.628, 8.404, 17.104], [7.228, 9.978, 15.349], [5.991, 6.024, 16.43], [0.259, 6.096, 16.185], [3.182, 1.404, 18.668], [5.678, 6.465, 11.468], [0.369, 7.234, 11.912], [3.476, 2.729, 14.717], [4.394, 4.805, 20.383], [4.215, 7.332, 13.337], [9.3, 9.707, 19.445], [10.249, 9.847, 17.082]]}, "structure_after_r2SCAN": {"cell_angstrom": [10.5, 10.5, 30.0], "elements": "O O O Si O Si Si Si Si O O O Si O O Si O O Si O Si O O Si O Si O Si O Si O O O O O Si O O Si O Si O O O O O O Si O O O O O O O Si O Si Si Si Si O Si O O O O O Si O O O O Hf O Hf Hf O O O O O O O O O Hf Hf O O O Hf O Hf O O O O Hf O Hf O O O Hf O Hf Hf O O O O Hf Hf Hf O Hf Hf O Hf O O O Hf Hf Hf O O O Hf O Hf O O O O O O O O Hf O O O O O O O O O Ba Ba Ba Lu O Ba Ba O Ba O Lu", "tags": "10100111100101111100001100001000111111010101001000010001111010110101010022122122122221112121112222212211211121221221111211112212122111212111122211111111111111111", "positions_angstrom": [[3.177, 5.744, 9.932], [8.64, 5.703, 7.78], [1.995, 9.752, 9.437], [5.654, 4.928, 6.97], [6.681, 10.021, 9.079], [5.76, 0.8, 9.306], [8.298, 6.966, 13.474], [0.976, 3.973, 12.326], [1.835, 4.945, 9.458], [6.353, 4.644, 8.416], [8.553, 8.902, 7.661], [9.869, 3.755, 12.383], [1.719, 0.686, 8.761], [5.316, 1.969, 13.199], [8.443, 8.519, 12.758], [1.27, 9.891, 13.984], [4.373, 0.033, 9.557], [0.683, 0.132, 12.556], [2.967, 1.622, 6.192], [2.766, 3.223, 5.88], [8.082, 9.222, 9.159], [2.188, 3.916, 8.249], [7.718, 7.695, 9.729], [1.639, 1.118, 11.703], [8.873, 7.211, 5.632], [7.969, 4.474, 8.626], [9.904, 9.843, 5.62], [2.728, 4.519, 6.834], [8.321, 5.858, 12.238], [0.227, 0.651, 6.161], [0.451, 7.987, 7.002], [4.494, 1.259, 5.698], [7.378, 3.262, 12.274], [8.793, 9.848, 10.491], [8.46, 4.393, 10.138], [3.684, 7.201, 9.437], [1.347, 1.53, 10.127], [6.284, 8.969, 11.391], [8.563, 2.838, 6.239], [3.038, 0.251, 11.706], [8.208, 5.837, 6.209], [6.17, 1.701, 10.566], [2.876, 1.287, 7.786], [3.394, 8.205, 10.757], [8.455, 3.114, 7.852], [5.592, 3.574, 6.104], [1.745, 2.526, 12.497], [9.53, 8.482, 6.448], [0.432, 0.506, 7.777], [6.58, 5.996, 6.162], [1.726, 0.815, 5.499], [9.736, 6.812, 14.118], [4.114, 5.325, 7.096], [0.811, 6.047, 8.788], [7.326, 1.817, 5.823], [7.745, 9.624, 11.796], [3.925, 5.024, 16.447], [3.286, 9.797, 10.435], [6.261, 7.516, 10.471], [1.43, 6.865, 7.536], [6.496, 1.888, 12.182], [1.761, 5.754, 6.385], [8.468, 4.317, 11.768], [1.135, 4.376, 10.742], [8.563, 4.352, 5.553], [2.496, 8.682, 16.915], [5.712, 1.647, 7.937], [5.23, 7.493, 9.146], [5.797, 2.002, 6.366], [7.494, 0.55, 12.529], [2.737, 7.598, 8.166], [9.898, 2.016, 5.857], [8.901, 3.264, 22.562], [10.375, 10.263, 23.947], [7.349, 6.737, 18.66], [10.376, 3.263, 23.947], [2.537, 8.513, 22.844], [4.758, 6.853, 18.46], [1.171, 5.011, 24.314], [3.65, 6.763, 22.559], [2.406, 1.534, 20.737], [6.372, 6.765, 22.365], [9.23, 1.514, 24.375], [3.978, 5.013, 24.373], [8.899, 6.766, 22.563], [7.902, 3.25, 18.862], [6.24, 3.291, 20.158], [3.82, 10.094, 16.15], [1.17, 8.514, 24.318], [2.374, 0.295, 14.788], [6.37, 10.264, 22.366], [6.052, 10.212, 20.231], [2.179, 6.508, 18.599], [1.087, 6.539, 20.25], [1.124, 3.262, 22.359], [6.419, 1.513, 24.322], [3.653, 3.264, 22.559], [9.23, 8.516, 24.376], [5.124, 3.262, 23.949], [5.125, 1.491, 20.215], [7.788, 1.515, 22.851], [3.977, 1.514, 24.372], [5.153, 3.408, 18.42], [1.918, 0.248, 18.456], [7.789, 5.014, 22.849], [9.816, 7.078, 19.556], [6.01, 6.762, 20.248], [1.085, 10.523, 20.216], [1.121, 10.262, 22.36], [7.516, 5.07, 20.723], [1.122, 6.764, 22.36], [9.231, 5.016, 24.374], [8.538, 8.468, 18.842], [7.786, 8.515, 22.852], [2.54, 5.012, 22.844], [10.422, 1.807, 19.978], [3.77, 4.958, 18.384], [3.425, 8.32, 18.764], [2.36, 5.003, 20.788], [5.121, 10.263, 23.95], [4.852, 8.519, 20.409], [4.522, 9.963, 18.247], [2.016, 8.532, 20.423], [8.804, 5.185, 19.011], [2.538, 1.514, 22.843], [10.375, 6.764, 23.947], [10.502, 4.724, 19.927], [6.419, 5.013, 24.319], [1.928, 8.474, 13.559], [5.122, 6.762, 23.949], [6.374, 3.263, 22.365], [8.736, 1.351, 18.949], [9.148, 5.224, 17.133], [7.46, 8.525, 20.7], [3.977, 8.513, 24.371], [2.394, 3.395, 18.57], [1.17, 1.514, 24.315], [7.571, 1.397, 20.722], [10.481, 9.789, 14.926], [7.345, 10.234, 18.627], [1.33, 3.268, 20.249], [3.649, 10.264, 22.56], [8.899, 10.264, 22.563], [6.418, 8.513, 24.324], [6.984, 6.944, 14.365], [1.613, 5.043, 13.292], [4.145, 1.49, 16.5], [9.387, 1.06, 17.115], [5.245, 9.3, 15.171], [9.31, 8.528, 17.037], [7.768, 10.047, 15.4], [6.63, 5.497, 16.394], [0.708, 6.44, 16.054], [3.756, 1.639, 18.568], [5.765, 6.424, 11.466], [0.517, 7.31, 11.924], [3.512, 2.987, 14.634], [5.015, 5.022, 20.277], [4.531, 7.549, 13.428], [9.915, 9.91, 19.323], [10.858, 10.042, 17.011]]}, "run_times": ["melt and quench of 2 cells with the learned potential PET-MAD, 64 runs (161 atoms): 1,954 to 5,116 s each on 4 vCPUs (AMD EPYC, Intel Xeon).", "r²SCAN relaxation, 128 runs (161 atoms): 110 to 1,022 s each on 16 vCPUs (AMD EPYC, Intel Xeon).", "HSE06 single point, 4 runs (161 atoms): 421 to 685 s each on 16 vCPUs (AMD EPYC, Intel Xeon)."]}